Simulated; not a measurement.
{"formula": "Hf(SO4)2·4H2O", "space_group": "Fddd", "property": "orbital make-up of the electronic states", "method": {"name": "r²SCAN+rVV10, with Löwdin's projections of the states", "program": "our DFT code", "known_error": "In our tests on 61 crystals, our DFT code and VASP agreed within 0.05 eV on a centre and 1 point on a share nine times in ten, but another choice of orbitals often changes a share by 10 to 60% of itself, and typically moves a centre by 0.1 eV, or by 0.3 for an early metal's d and 0.7 for a metal's p."}, "notes": ["Our DFT code projects the states on free atoms' orbitals, made orthogonal by Löwdin's method, and our own script averages over energy, so counts and shares are approximate.", "A shell's centre is the mean energy of the middle 80% of its filled states, over all its element's atoms, and its marks are the means around their 10% and 90% points. Its count includes its share of the bonds, so a formally empty shell has one too.", "What a shell has below the lowest energy that is counted, as in the 2s bands of N, O and F, is left out, so its count can be short.", "Energies are from the valence-band top, and states are counted down to −12 eV. A shell may have gaps between its marks, so its centre is a mean and needn't be a level. Weight in a distant band can pull a mark far out, and the centre too.", "The shares of the highest filled and the lowest empty state are means over any states that are degenerate with them. Those within 0.3 eV can differ, since a flatter band nearby can outweigh that state.", "The rest of the states lies in shells that aren't named, such as most elements' outer s, or in no orbital, as between the atoms. Most metals' empty p shells aren't projected on, so their neighbours' counts and shares take in part of that weight.", "These states are calculated without spin–orbit coupling, which would split Hf 5d.", "The remaining notes are on the crystal's structure and ground state.", "The gap in r²SCAN+rVV10 is typically 20 to 30% too narrow, by our tests."], "values": {"filled_shells": {"Hf 5d": {"electrons_per_atom": 1.7, "centre_eV": -4.86, "lower_mark_eV": -8.3, "upper_mark_eV": -1.8}, "H 1s": {"electrons_per_atom": 0.4, "centre_eV": -7.12, "lower_mark_eV": -8.5, "upper_mark_eV": -4.7}, "S 3p": {"electrons_per_atom": 1.2, "centre_eV": -6.12, "lower_mark_eV": -7.6, "upper_mark_eV": -3.5}, "O 2p": {"electrons_per_atom": 4.9, "centre_eV": -3.29, "lower_mark_eV": -7.4, "upper_mark_eV": -0.5}}, "shares_within_0.3_eV_of_the_valence_band_top_percent": {"O 2p": 98, "the rest": 1}, "shares_within_0.3_eV_of_the_conduction_band_bottom_percent": {"Hf 5d": 78, "O 2p": 12, "S 3p": 2, "H 1s": 1, "the rest": 6}, "shares_of_the_highest_filled_state_percent": {"O 2p": 99, "the rest": 1}, "shares_of_the_lowest_empty_state_percent": {"Hf 5d": 77, "O 2p": 12, "S 3p": 4, "H 1s": 1, "the rest": 6}}, "structure": {"origin_choice": 2, "cell": {"a": 5.398, "b": 11.646, "c": 25.744}, "sites": [["Hf", "8a", 0.125, 0.125, 0.125], ["H", "32h", 0.0644, 0.2465, 0.9418], ["H", "32h", 0.1168, 0.3562, 0.2751], ["S", "16g", 0.125, 0.125, 0.4315], ["O", "32h", 0.0949, 0.3195, 0.3094], ["O", "32h", 0.0956, 0.0235, 0.8528], ["O", "32h", 0.0967, 0.3564, 0.7135]], "relaxed_in": "r²SCAN+rVV10", "starting_structure": "a measured one from the Crystallography Open Database"}, "ground_state": {"method": "r²SCAN+rVV10", "program": "our DFT code", "energy_above_hull_meV_per_atom": 0, "magnetic_order": "none"}, "run_times": {"this_property": ["Our DFT code, r²SCAN+rVV10 single point with density of states (46 atoms, 5×5×5 k-mesh, 12×12×12 k-mesh for the density of states): 1.7 min on 16 vCPUs (AMD EPYC)."]}}